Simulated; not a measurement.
{"formula": "NaInWF6", "space_group": "P-31c", "property": "relaxed structure and formation energy", "method": {"name": "r²SCAN+U (U = 3 eV on W)", "program": "dft", "known_error": "On oxides and halides with a U in our tests, it missed measured formation enthalpies by 0.03 eV per atom and volumes by 1% on average. Its competing phases and elements may have used any of our builds. Put on one zero, their energies agreed within 0.13 meV per atom in nine of ten, but about one magnetic run in fifty ended in another state."}, "notes": ["A learned potential took the relaxation's first steps, and DFT finished it. No distortion of lower symmetry was looked for, except any that an order of spins or orbitals brings, so the crystal may be unstable against one.", "The values with spin–orbit coupling rest on a further run, with no atom moved and the spins started along c. All the others leave it out.", "The hull is built from a list of measured and predicted phases of these elements, in the same method. Most of those were relaxed by a learned potential and then loosely by DFT, which in a few left the potential's cell as it was.", "The energies of the metals with a U, and of O₂, F₂ and Cl₂, each have a shift that is fitted to measured formation enthalpies.", "In our tests on fluorides of Cr and Co, the method favoured the metal's higher valence by about 0.2 eV per metal atom, which bears on the energy above the hull.", "The formation energy is relative to bcc Na, tetragonal In, W's fitted energy and F₂'s fitted energy.", "Our list of phases has no other structure of this formula, so none was compared.", "The formation energy isn't corrected for spin–orbit coupling.", "The gap in r²SCAN+U may be too narrow, but a U on Mo or W can also open a gap in a crystal that is really a metal.", "The magnetic orders were compared without spin–orbit coupling, which is strong on W, and can change which is lowest.", "r²SCAN+U can choose the wrong magnetic order, or give one to a crystal that really has none."], "caution": "Some of these results are doubtful; see the notes after them.", "structure": {"cell": {"a": 5.741, "c": 11.502}, "sites": [["Na", "2c", "1/3", "2/3", 0.25], ["In", "2b", 0, 0, 0], ["W", "2d", "2/3", "1/3", 0.25], ["F", "12i", 0.043, 0.3908, 0.6514]], "relaxed_in": "r²SCAN+U (U = 3 eV on W)", "before_relaxation": {"source": "a calculated one from the Alexandria database", "space_group": "P-31c", "cell": {"a": 5.921, "c": 11.319}, "sites": [["Na", "2c", "1/3", "2/3", 0.25], ["In", "2b", 0, 0, 0], ["W", "2d", "2/3", "1/3", 0.25], ["F", "12i", 0.0441, 0.3931, 0.6487]]}}, "values": {"formation_energy_eV_per_atom": -2.581, "energy_above_hull_meV_per_atom": 131, "band_gap_eV": 2.01, "gap_is_direct": false, "least_direct_gap_eV": 2.04, "density_g_per_cm3": 4.41, "volume_Å3_per_atom": 18.24, "magnetic_order": "ferromagnetic", "kind_of_order_is_decided_in_this_method": false, "net_moment_μB_per_formula_unit": 2.0, "band_gap_with_spin_orbit_eV": 2.03, "dimensions_of_bonding": 3, "is_polar": false, "nearest_neighbours_Å": {"W–F": 1.98, "Na–F": 2.31, "In–F": 2.75}, "neighbours": {"Na": "6 F at 2.31 Å [NaF₆ octahedron, angles 72 to 98°]", "In": "6 F at 2.75 Å [InF₆ octahedron, angles 84 to 96°]", "W": "6 F at 1.98 Å [WF₆ octahedron]", "F": "1 W at 1.98 Å, 1 Na at 2.31 Å and 1 In at 2.75 Å"}, "shortest_distances_of_other_pairs_Å": {"Na–W": 3.31}, "lowest_mixture_of_other_formulas": [{"formula": "Na2WF6", "space_group": "P4_2/mnm", "share_of_atoms": 0.5, "formation_energy_eV_per_atom": -2.916, "structure_is_from": "OQMD"}, {"formula": "InF3", "space_group": "R-3c", "share_of_atoms": 0.444, "formation_energy_eV_per_atom": -2.82, "structure_is_from": "the Materials Project"}, {"formula": "W", "share_of_atoms": 0.056}], "energy_above_that_mixture_meV_per_atom": 131}, "notes_on_the_results": {"notes": ["The lowest orders that were compared lie within 1 meV per magnetic atom of each other, so in this method the crystal would order only below about 10 K, if at all, unless other pairs of spins couple more strongly.", "Through its 6 F, Na shares edges with 3 W, and corners with 6 In. Through its 6 F, In shares corners with 6 Na and 6 W. Through its 6 F, W shares edges with 3 Na, and corners with 6 In.", "The lowest calculated mixture of competing phases rests on the fitted energy of W, with which that metal's compounds are usually off by 0.1 eV for each of its atoms, and seldom by over 0.3. Alloys and other metal-rich compounds of W are left out in r²SCAN+U, and one of them might lower the mixture.", "The magnetic order is undecided, since the lowest states are too close to rank with confidence.", "The gap depends on the order: in r²SCAN+U and on the same k-points, another state, with opposed spins and no net moment, has a gap that is 0.19 eV wider.", "Occupations of the d shells' natural orbitals, out of 1 for each spin, with U = 3 eV on W: W, majority 0.98 × 2, 0.27 × 2, 0.18 and minority 0.26 × 2, 0.16, 0.14 × 2.", "The electrons with a U may settle in several states, and this is the lowest that a search found in this cell.", "The band gap is indirect, from a point near k = (0.66, −0.33, 0.31) to M. Both edges of the gap belong to the majority spin. The least direct gap within one spin lies at a point near k = (0.66, −0.33, 0.31). Here k is in the reciprocal axes of the conventional cell."]}, "run_times": {"relaxation_and_ground_state": ["The learned potential PET-MAD, first guess at the structure, which DFT may not use (18 atoms): 11 s on 4 vCPUs (Intel Xeon).", "r²SCAN+U single point, 6 runs (18 atoms, 32 k-points, spin-polarised): from 16 s to 20 s (both of those: light settings) on 4 vCPUs (Intel Xeon), summing to 1.9 min.", "r²SCAN+U single point, 4 runs (36 atoms, 16 k-points, spin-polarised, light settings): 9 to 16 s each on 16 vCPUs (Intel Xeon), summing to 49 s.", "r²SCAN+U search for the lowest filling of the orbitals, 2 runs (18 atoms, 12 k-points, spin-polarised, light settings): 15 s to 3.4 min each on 4 vCPUs (Intel Xeon).", "r²SCAN+U relaxation, 3 runs (18 atoms, spin-polarised): from 14 s to 24 s (both of those: 150 k-points, 2 steps) on 16 vCPUs (Intel Xeon), summing to 58 s.", "r²SCAN+U single point (18 atoms, 32 k-points, light settings): 18 s on 4 vCPUs (Intel Xeon).", "r²SCAN+U single point with band energies, 3 runs (18 atoms, 150 k-points, spin-polarised): from 13 s (bands at 31 k-points) to 27 s (bands at 36 k-points) on 16 vCPUs (Intel Xeon), summing to 54 s.", "r²SCAN+U single point with band energies (18 atoms, 32 k-points, bands at 12 k-points, spin-polarised): 32 s on 4 vCPUs (Intel Xeon).", "r²SCAN+U+SOC single point with band energies (18 atoms, 32 k-points, bands at 12 k-points): 29 s on 16 vCPUs (Intel Xeon).", "Together these used 77 vCPU-minutes."]}}